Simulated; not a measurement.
{"material": "amorphous SiO₂/largely crystalline HfO₂ with an oxide layer of 75% Tb and 25% Ti", "family": "dipole layers between amorphous silica and largely crystalline hafnia", "design": {"dopant": "Ti", "codopant": "Tb", "share": 75}, "added_cations_1e14_per_cm2": {"Tb": 5.44, "Ti": 1.81}, "method": "Learned potentials made this structure. NEP89 quenched the two films, and PET-MAD relaxed them, and then, with every mass set to 25 u, melted the middle of the stack at 5000 K, held it at 3200 K for 4.5 ps, cooled it to 1400 K in 9 ps and then to 100 K, and relaxed it. r²SCAN in our DFT code at 500 eV (PAW, Γ point, dipole correction) then relaxed it for up to 12 steps, towards 0.12 eV/Å. Atoms tagged 0 stayed where the potentials put them, and those tagged 2 moved as one body. The undoped stacks' and crystalline oxides' values were calculated beforehand in our DFT code, with the same PAW files. A threshold shift is the vacuum step of a blank, which is the same stack with a layer of HfO₂, less this stack's. The learned potential is poor for open 4f shells, so it melted Y in place of Tb, and only the DFT relaxation tells the two apart. There Tb is trivalent, with its 4f electrons held in the core, so their levels are left out of the gap.", "check_against_measurements": "This method missed its check: for six elements, differences between mean shifts were 0.32 V off, where 0.25 was allowed and predicting no change gives 0.44. That supports a large change's direction, and not its size. The other quantities are unchecked. No measured shift was compared for Tb. Measured with Ti alone, in other stacks: about +0.25 V for 1 nm of its oxide (Maeng et al., Applied Physics Letters 96, 082905, 2010).", "limits": "There is no silicon channel, gate metal or fixed charge, and the layer was put at the interface by hand. The potentials have no explicit long-range electrostatics. PET-MAD's energies favour large dipoles more than r²SCAN's do, so it probably exaggerates differences between layers. The slab's free faces can set its gap. The melt's height is fixed by an assumed volume for each oxide, which the added thickness mostly repeats.", "note": "This is one small glass. Its step scatters from glass to glass by 0.6 to 1.2 V, depending on the layer, so only the mean of many is a prediction. A state's shares are as our DFT code divides it among the atoms, and another division would give other shares.", "caution": "Some of these results are doubtful; see the notes after them.", "zero_of_the_shifts": "The blank only adds HfO₂ to HfO₂, which should shift nothing, yet its vacuum step lies 0.26 ± 0.05 V from that of the stack with no layer, for an unknown cause. So the zero of these shifts is unsure by about that much, and those from the blank were mostly more negative than the measured ones. This layer's mean shift is negative from the blank and positive from the stack with no layer, so the calculation doesn't show which way it moves a threshold.", "threshold_shift_of_all_cells_V": {"mean": -0.257, "standard_error": 0.068, "cells": 128, "mean_from_the_stack_with_no_layer": 0.008}, "r2SCAN": {"vacuum_step_hafnia_less_silica_eV": -0.652, "slab_gap_eV": 3.2, "highest_filled_state_shares": {"O": 0.94, "Si": 0.0, "Hf": 0.05, "Tb": 0.0, "Ti": 0.0}, "lowest_empty_state_shares": {"O": 0.19, "Si": 0.01, "Hf": 0.05, "Tb": 0.0, "Ti": 0.75}, "threshold_shift_V": -0.992, "largest_force_left_eV_per_angstrom": 0.053, "dopants": {"Tb": {"effective_coordination_number": 4.81, "oxygen_bond_angstrom": 2.246, "share_of_its_oxygens_on_Si": 0.62, "share_of_its_oxygens_on_Hf": 0.38}, "Ti": {"effective_coordination_number": 4.44, "oxygen_bond_angstrom": 1.895, "share_of_its_oxygens_on_Si": 0.33, "share_of_its_oxygens_on_Hf": 0.67}}, "Si_O_Si_bridges": 42, "oxygens_on_one_Si": 13, "O_O_bonds": 0}, "structure_from_the_learned_potentials": {"cell_angstrom": [10.5, 10.5, 29.0], "elements": "O Si Si O O Si Si O O Si O O Si O O O O O Si O O O O O O O O O Si O O Si O O O Si Si O O O Si O O O Si O O Si O O Si Si Si O Si O O O O Si O O Si Si Si O Si Si O O O O O O Hf O Hf Hf O O O O Hf Hf O Hf O O O O O O Hf Hf O O Hf Hf O O Hf O O Hf Hf O O O O Hf Hf O O Hf O O Hf O O O O O Hf O O Hf O Hf O Hf O O O O Hf O O O Hf O O O O Hf O O Tb Tb Ti Tb O O O O O O O O Tb Tb O O O Tb Ti", "tags": "011101000001011010001111010101010000000011110111101000111001010111011001112211222121221112221211221122122221111211211122121212111222221211221121111111111111111111111", "positions_angstrom": [[0.079, 10.281, 7.833], [5.886, 1.133, 14.182], [8.001, 5.735, 11.114], [1.224, 3.576, 9.987], [1.404, 2.57, 7.63], [7.017, 3.847, 9.139], [5.028, 10.358, 7.198], [2.867, 2.865, 5.519], [10.083, 4.404, 7.853], [9.795, 4.608, 6.242], [2.537, 8.238, 8.602], [8.184, 4.848, 9.718], [1.362, 2.436, 6.008], [8.97, 7.058, 10.923], [5.106, 9.695, 11.339], [9.0, 10.304, 5.674], [6.37, 6.298, 11.275], [5.268, 10.115, 8.777], [1.043, 3.939, 8.429], [8.203, 4.44, 5.89], [8.575, 9.334, 9.711], [3.998, 6.464, 12.045], [1.27, 0.646, 11.79], [1.489, 6.752, 10.598], [4.459, 1.349, 6.894], [9.696, 9.679, 12.054], [0.972, 0.906, 5.618], [2.935, 0.053, 10.054], [0.024, 10.211, 6.196], [1.831, 6.506, 13.391], [4.045, 9.175, 6.665], [5.756, 2.588, 11.365], [6.815, 3.069, 7.674], [0.403, 8.743, 5.675], [2.076, 5.134, 8.035], [9.358, 0.05, 8.886], [3.682, 5.298, 8.256], [0.218, 3.483, 5.481], [10.279, 6.094, 5.792], [7.656, 1.917, 5.555], [5.015, 5.439, 10.779], [2.533, 8.686, 11.996], [4.392, 1.46, 14.678], [4.917, 3.988, 11.671], [0.621, 7.326, 6.415], [3.649, 5.532, 9.872], [6.213, 1.926, 12.734], [4.568, 0.057, 10.167], [7.592, 8.58, 12.392], [2.228, 7.192, 6.204], [1.88, 9.801, 11.022], [4.264, 2.882, 6.366], [7.805, 0.562, 6.42], [8.265, 0.832, 7.965], [10.067, 0.73, 11.7], [6.946, 2.678, 10.298], [5.752, 4.809, 9.37], [6.435, 10.212, 6.415], [4.238, 3.925, 7.623], [1.61, 3.716, 14.529], [4.31, 6.599, 7.503], [4.982, 7.334, 14.829], [3.308, 7.849, 7.213], [2.372, 7.024, 11.979], [1.167, 7.724, 9.294], [9.819, 1.036, 10.115], [7.058, 3.302, 6.103], [8.682, 8.65, 11.217], [2.241, 4.911, 15.549], [5.545, 3.432, 5.486], [0.199, 7.421, 7.999], [9.557, 1.771, 12.747], [9.731, 7.07, 19.91], [6.199, 10.069, 14.068], [4.249, 3.703, 21.993], [0.367, 3.706, 23.467], [5.622, 8.968, 19.375], [6.195, 7.633, 16.566], [5.664, 5.458, 21.51], [3.135, 5.453, 21.705], [2.809, 0.202, 23.516], [9.538, 0.26, 16.067], [6.912, 1.952, 23.093], [5.641, 5.533, 19.181], [8.386, 5.453, 21.705], [6.913, 8.952, 23.094], [2.628, 1.976, 17.957], [1.894, 2.508, 15.591], [10.443, 2.304, 17.851], [8.058, 7.202, 23.517], [5.618, 3.706, 23.465], [5.662, 1.956, 21.508], [1.702, 3.717, 17.452], [1.664, 8.951, 23.095], [1.678, 7.693, 16.671], [1.434, 3.571, 19.528], [1.663, 5.452, 23.096], [4.25, 7.203, 21.994], [5.131, 2.006, 17.281], [2.457, 5.371, 18.262], [1.663, 1.952, 23.093], [0.368, 0.206, 23.467], [1.438, 10.167, 18.497], [9.5, 3.703, 21.993], [9.5, 7.205, 21.994], [0.367, 7.208, 23.469], [0.413, 1.957, 21.51], [1.714, 7.414, 19.48], [9.794, 0.251, 19.815], [0.646, 5.557, 19.488], [8.871, 3.694, 18.014], [3.136, 8.952, 21.705], [4.79, 6.114, 17.41], [8.399, 0.067, 17.816], [8.059, 0.202, 23.516], [9.434, 4.099, 19.865], [0.243, 8.813, 19.462], [7.654, 2.015, 18.124], [2.808, 7.2, 23.518], [3.135, 1.955, 21.704], [10.478, 5.018, 17.5], [8.385, 8.954, 21.705], [0.706, 9.58, 16.42], [2.809, 3.702, 23.519], [6.883, 4.425, 18.071], [9.499, 0.204, 21.992], [4.403, 7.195, 19.871], [5.699, 1.787, 19.249], [9.694, 8.907, 17.784], [4.248, 0.204, 21.992], [5.617, 0.207, 23.466], [0.414, 5.458, 21.511], [8.385, 1.954, 21.703], [5.617, 7.206, 23.469], [3.143, 7.279, 18.021], [0.414, 8.956, 21.509], [2.492, 3.589, 13.192], [2.52, 10.383, 15.986], [6.914, 5.452, 23.095], [5.664, 8.956, 21.51], [6.952, 10.459, 19.324], [7.017, 1.876, 15.088], [8.059, 3.702, 23.518], [0.986, 1.545, 19.355], [10.434, 8.504, 14.893], [0.746, 9.092, 10.105], [8.585, 3.324, 13.899], [0.444, 6.457, 15.285], [3.362, 1.368, 16.265], [4.037, 5.506, 14.344], [4.879, 3.66, 19.785], [0.087, 4.189, 14.396], [4.576, 8.745, 17.661], [7.113, 9.523, 16.734], [8.244, 3.838, 16.027], [7.743, 7.343, 15.391], [8.232, 4.847, 12.416], [4.585, 1.697, 10.613], [2.488, 2.62, 11.278], [5.557, 8.291, 12.841], [6.722, 7.356, 18.651], [5.499, 4.209, 15.287], [4.477, 0.27, 19.839], [8.353, 9.294, 14.71], [6.452, 3.247, 16.393]]}, "structure_after_r2SCAN": {"cell_angstrom": [10.5, 10.5, 29.0], "elements": "O Si Si O O Si Si O O Si O O Si O O O O O Si O O O O O O O O O Si O O Si O O O Si Si O O O Si O O O Si O O Si O O Si Si Si O Si O O O O Si O O Si Si Si O Si Si O O O O O O Hf O Hf Hf O O O O Hf Hf O Hf O O O O O O Hf Hf O O Hf Hf O O Hf O O Hf Hf O O O O Hf Hf O O Hf O O Hf O O O O O Hf O O Hf O Hf O Hf O O O O Hf O O O Hf O O O O Hf O O Tb Tb Ti Tb O O O O O O O O Tb Tb O O O Tb Ti", "tags": "011101000001011010001111010101010000000011110111101000111001010111011001112211222121221112221211221122122221111211211122121212111222221211221121111111111111111111111", "positions_angstrom": [[0.079, 10.281, 7.833], [5.788, 1.078, 14.003], [7.95, 5.783, 10.991], [1.173, 3.573, 9.977], [1.404, 2.57, 7.63], [7.018, 3.882, 9.099], [5.028, 10.358, 7.198], [2.867, 2.865, 5.519], [10.083, 4.404, 7.853], [9.795, 4.608, 6.242], [2.537, 8.238, 8.602], [8.15, 4.958, 9.565], [1.362, 2.436, 6.008], [8.969, 7.062, 10.867], [5.02, 9.831, 11.354], [9.0, 10.304, 5.674], [6.327, 6.366, 11.148], [5.268, 10.115, 8.777], [1.043, 3.939, 8.429], [8.203, 4.44, 5.89], [8.574, 9.309, 9.621], [3.957, 6.418, 11.992], [1.254, 0.594, 11.801], [1.449, 6.728, 10.539], [4.459, 1.349, 6.894], [9.679, 9.607, 11.991], [0.972, 0.906, 5.618], [2.908, 0.149, 10.037], [0.024, 10.211, 6.196], [1.747, 6.488, 13.286], [4.045, 9.175, 6.665], [5.797, 2.62, 11.274], [6.815, 3.069, 7.674], [0.403, 8.743, 5.675], [2.076, 5.134, 8.035], [9.358, 0.05, 8.886], [3.682, 5.298, 8.256], [0.218, 3.483, 5.481], [10.279, 6.094, 5.792], [7.656, 1.917, 5.555], [4.991, 5.429, 10.766], [2.574, 8.649, 11.9], [4.268, 1.461, 14.352], [4.974, 3.996, 11.664], [0.621, 7.326, 6.415], [3.625, 5.509, 9.862], [6.264, 1.868, 12.59], [4.553, 0.135, 10.127], [7.495, 8.639, 12.209], [2.228, 7.192, 6.204], [1.897, 9.798, 10.99], [4.264, 2.882, 6.366], [7.805, 0.562, 6.42], [8.265, 0.832, 7.965], [10.062, 0.66, 11.692], [7.033, 2.728, 10.263], [5.711, 4.773, 9.356], [6.435, 10.212, 6.415], [4.238, 3.925, 7.623], [1.462, 3.693, 14.278], [4.31, 6.599, 7.503], [4.847, 7.357, 14.652], [3.308, 7.849, 7.213], [2.338, 6.989, 11.906], [1.158, 7.732, 9.279], [9.819, 1.014, 10.116], [7.058, 3.302, 6.103], [8.65, 8.641, 11.123], [2.064, 4.845, 15.351], [5.545, 3.432, 5.486], [0.199, 7.421, 7.999], [9.494, 1.645, 12.749], [9.592, 7.013, 19.562], [6.065, 10.014, 13.925], [4.094, 3.646, 21.649], [0.212, 3.648, 23.123], [5.498, 8.913, 19.052], [6.121, 7.592, 16.286], [5.51, 5.401, 21.166], [2.98, 5.396, 21.361], [2.654, 0.144, 23.172], [9.459, 0.256, 15.804], [6.758, 1.895, 22.749], [5.443, 5.455, 18.857], [8.231, 5.396, 21.361], [6.759, 8.894, 22.749], [2.486, 1.905, 17.638], [1.744, 2.437, 15.284], [10.299, 2.263, 17.554], [7.903, 7.144, 23.173], [5.463, 3.649, 23.121], [5.507, 1.898, 21.164], [1.576, 3.666, 17.169], [1.509, 8.893, 22.751], [1.538, 7.648, 16.38], [1.307, 3.512, 19.213], [1.509, 5.394, 22.752], [4.096, 7.146, 21.65], [4.977, 1.962, 16.976], [2.343, 5.327, 17.979], [1.509, 1.895, 22.749], [0.213, 0.148, 23.122], [1.301, 10.113, 18.159], [9.346, 3.646, 21.649], [9.345, 7.147, 21.649], [0.212, 7.15, 23.125], [0.258, 1.899, 21.166], [1.58, 7.381, 19.15], [9.638, 0.188, 19.457], [0.532, 5.521, 19.17], [8.743, 3.657, 17.728], [2.981, 8.895, 21.361], [4.633, 6.035, 17.046], [8.309, 0.046, 17.532], [7.904, 0.144, 23.172], [9.306, 4.041, 19.561], [0.097, 8.747, 19.12], [7.504, 1.982, 17.839], [2.654, 7.142, 23.174], [2.98, 1.897, 21.36], [10.346, 4.981, 17.213], [8.23, 8.896, 21.361], [0.606, 9.55, 16.101], [2.655, 3.645, 23.175], [6.742, 4.382, 17.786], [9.344, 0.146, 21.648], [4.246, 7.142, 19.526], [5.563, 1.713, 18.944], [9.571, 8.836, 17.43], [4.094, 0.146, 21.648], [5.462, 0.15, 23.122], [0.26, 5.4, 21.167], [8.231, 1.897, 21.359], [5.462, 7.149, 23.125], [3.016, 7.239, 17.697], [0.259, 8.899, 21.165], [2.416, 3.638, 12.992], [2.433, 10.322, 15.627], [6.759, 5.394, 22.751], [5.509, 8.899, 21.166], [6.82, 10.406, 19.01], [6.916, 1.767, 14.953], [7.905, 3.644, 23.174], [0.849, 1.491, 19.035], [10.332, 8.484, 14.589], [0.758, 9.108, 10.072], [8.42, 3.266, 13.692], [0.225, 6.413, 15.061], [3.227, 1.318, 15.952], [3.92, 5.481, 14.279], [4.708, 3.595, 19.451], [-0.054, 4.161, 14.115], [4.463, 8.694, 17.341], [7.034, 9.462, 16.469], [8.123, 3.812, 15.773], [7.636, 7.304, 15.057], [8.127, 4.844, 12.25], [4.636, 1.785, 10.443], [2.499, 2.55, 11.173], [5.462, 8.244, 12.698], [6.578, 7.272, 18.354], [5.441, 4.118, 14.97], [4.334, 0.206, 19.496], [8.265, 9.305, 14.445], [6.324, 3.187, 16.16]]}, "notes_on_the_results": {"known_limit": "Where our DFT code holds a lanthanide's 4f shell in the core, it uses pslibrary's PAW files with an added f projector. That projector was set by agreement with VASP, so a repeat in VASP isn't wholly independent. "}, "run_times": ["melt and quench of 2 cells with the learned potential PET-MAD, 64 runs (165 atoms): 2,053 to 5,616 s each on 4 vCPUs (AMD EPYC, Intel Xeon).", "r²SCAN relaxation in our DFT code, 128 runs (165 atoms): 130 to 933 s each on 16 vCPUs (AMD EPYC, Intel Xeon).", "HSE06 single point in our DFT code, 4 runs (165 atoms): 661 to 766 s each on 16 vCPUs (AMD EPYC)."]}